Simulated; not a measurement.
{"formula": "TlAlI4", "space_group": "P2_1/c", "property": "relaxed structure and formation energy", "method": {"name": "r²SCAN+rVV10", "program": "our DFT code"}, "notes": ["A learned potential took the relaxation's first steps, and DFT finished it. No distortion of lower symmetry was looked for, except any that an order of spins or orbitals brings, so the crystal may be unstable against one.", "The values with spin–orbit coupling rest on a further run, with no atom moved. All the others leave it out. In our tests on six compounds, our DFT code and VASP differed by 0.01 eV per atom on average in the coupling's effect on the formation energy.", "The hull is built from a list of measured and predicted phases of these elements, in the same method. Most of those were relaxed by a learned potential and then loosely by DFT, which in a few left the potential's cell as it was.", "Without spin–orbit coupling, which lowers free atoms of Tl, Pb, Bi and Po, the cohesive energy is too high.", "A label such as I1 counts that element's sites, in the structure's order.", "The formation energy is relative to hcp Tl, fcc Al and solid I₂.", "Without spin–orbit coupling, the gap in r²SCAN+rVV10 of a halide of Tl or Pb is typically about 10% too narrow.", "With spin–orbit coupling a gap in r²SCAN+rVV10 is usually too narrow, so it needn't be nearer the real one than the gap without."], "caution": "Some of these results are doubtful; see the notes after them.", "structure": {"cell": {"a": 8.001, "b": 7.812, "c": 15.948, "beta": 96.38}, "sites": [["Tl", "4e", 0.2432, 0.008, 0.1399], ["Al", "4e", 0.2554, 0.1414, 0.8607], ["I", "4e", 0.0783, 0.2336, 0.4695], ["I", "4e", 0.0723, 0.1065, 0.7201], ["I", "4e", 0.3604, 0.6528, 0.4117], ["I", "4e", 0.4913, 0.1478, 0.3392]], "relaxed_in": "r²SCAN+rVV10", "before_relaxation": {"source": "a calculated one from the Materials Project", "space_group": "P2_1/c", "cell": {"a": 8.22, "b": 8.033, "c": 16.24, "beta": 95.41}, "sites": [["Tl", "4e", 0.2449, 0.005, 0.1378], ["Al", "4e", 0.2528, 0.143, 0.8603], ["I", "4e", 0.0764, 0.2395, 0.4681], ["I", "4e", 0.0782, 0.1091, 0.7229], ["I", "4e", 0.3597, 0.6413, 0.4099], ["I", "4e", 0.4844, 0.1538, 0.3397]]}}, "values": {"formation_energy_eV_per_atom": -0.784, "energy_above_hull_meV_per_atom": 0, "cohesive_energy_eV_per_atom": 2.77, "band_gap_eV": 3.78, "gap_is_direct": false, "least_direct_gap_eV": 3.86, "density_g_per_cm3": 4.95, "volume_Å3_per_atom": 41.28, "magnetic_order": "none", "formation_energy_with_spin_orbit_eV_per_atom": -0.741, "band_gap_with_spin_orbit_eV": 3.15, "least_direct_gap_with_spin_orbit_eV": 3.25, "dimensions_of_bonding": 3, "is_polar": false, "nearest_neighbours_Å": {"Al–I": 2.55, "Tl–I": 3.52}, "neighbours": {"Tl": "8 I at 3.52 to 4.06 Å", "Al": "4 I (3 at 2.55 and 1 at 2.56 Å) [AlI₄ tetrahedron]", "I1": "1 Al at 2.55 Å and 2 Tl at 3.52 and 3.64 Å", "I2": "1 Al at 2.55 Å and 2 Tl at 3.60 and 3.66 Å", "I3": "1 Al at 2.55 Å and 2 Tl at 3.55 and 4.06 Å", "I4": "1 Al at 2.56 Å and 2 Tl at 3.52 and 3.72 Å"}, "lowest_mixture_of_other_formulas": [{"formula": "AlI3", "space_group": "P2_1/c", "share_of_atoms": 0.667, "formation_energy_eV_per_atom": -0.735, "structure_is_from": "the Materials Project"}, {"formula": "TlI", "space_group": "Cmcm", "share_of_atoms": 0.333, "formation_energy_eV_per_atom": -0.724, "structure_is_from": "the Materials Project"}], "energy_above_that_mixture_meV_per_atom": -53}, "notes_on_the_results": {"notes": ["Through its 8 I, Tl shares edges with 2 Tl and 4 Al, and corners with 4 Tl. Through its 4 I, Al shares edges with 4 Tl.", "Another structure of this formula, one built by analogy with a form of InAlI₄, in space group P2_1/m, lies 4 meV per atom above the crystal, which counts as a tie, and has nearly the same volume.", "No moments survive from a start with parallel spins.", "The band gap is indirect, from Γ to a point near k = (0.3, 0, −0.04). At their nearest, the two edges' k-points lie 0.23 Å⁻¹ apart. The least direct gap lies at a point near k = (0.32, 0, −0.06). Here k is in the reciprocal axes of the conventional cell.", "Its band edges weren't searched for again with spin–orbit coupling, so its gap with that may be too wide."], "on_the_method": {"known_error": "On compounds with a large volume per atom in our tests, it missed measured formation enthalpies by 0.06 eV per atom and volumes by 1.7% on average. Its competing phases and elements may have used any of our builds. Put on one zero, their energies agreed within 0.13 meV per atom in nine of ten, but about one magnetic run in fifty ended in another state."}}, "run_times": {"relaxation_and_ground_state": ["The learned potential PET-MAD, first guess at the structure, which DFT may not use (24 atoms): 11 s on 4 vCPUs (Intel Xeon).", "Our DFT code, r²SCAN+rVV10 single point (24 atoms, 12 k-points, spin-polarised): 15 s on 16 vCPUs (AMD EPYC).", "Our DFT code, r²SCAN+rVV10 single point (24 atoms, 8 k-points): 20 s on 4 vCPUs (AMD EPYC).", "Our DFT code, r²SCAN+rVV10 relaxation, 2 runs (24 atoms): 16 s (12 k-points, 8 steps) and 20 s (40 k-points, 2 steps) on 16 vCPUs (AMD EPYC).", "Our DFT code, r²SCAN+rVV10 single point with band energies, 5 runs (24 atoms, 12 k-points): from 14 s (bands at 11 k-points) to 33 s (bands at 44 k-points) on 16 vCPUs (AMD EPYC), summing to 2.1 min.", "Our DFT code, r²SCAN+rVV10+SOC single point with band energies (24 atoms, 8 k-points, bands at 14 k-points): 40 s on 16 vCPUs (AMD EPYC).", "Together these used 59 vCPU-minutes."]}}